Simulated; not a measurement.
{"formula": "K4B10O15(OH)4", "space_group": "C2/c", "property": "orbital make-up of the electronic states", "method": {"name": "r²SCAN, with Löwdin's projections of the states", "program": "our DFT code", "known_error": "In our tests on 61 crystals, our DFT code and VASP agreed within 0.05 eV on a centre and 1 point on a share nine times in ten, but another choice of orbitals often changes a share by 10 to 60% of itself, and typically moves a centre by 0.1 eV, or by 0.3 for an early metal's d and 0.7 for a metal's p."}, "notes": ["Our DFT code projects the states on free atoms' orbitals, made orthogonal by Löwdin's method, and our own script averages over energy, so counts and shares are approximate.", "A shell's centre is the mean energy of the middle 80% of its filled states, over all its element's atoms, and its marks are the means around their 10% and 90% points. Its count includes its share of the bonds, so a formally empty shell has one too.", "What a shell has below the lowest energy that is counted, as in the 2s bands of N, O and F, is left out, so its count can be short.", "Energies are from the valence-band top, and states are counted down to −12 eV, or −17 for K 3p. A shell may have gaps between its marks, so its centre is a mean and needn't be a level. Weight in a distant band can pull a mark far out, and the centre too.", "The shares of the highest filled and the lowest empty state are means over any states that are degenerate with them. Those within 0.3 eV can differ, since a flatter band nearby can outweigh that state.", "The remaining notes are on the crystal's structure and ground state.", "The gap in r²SCAN is typically 20 to 30% too narrow, by our tests."], "caution": "Some of these results are doubtful; see the notes after them.", "values": {"filled_shells": {"K 3p": {"electrons_per_atom": 6.0, "centre_eV": -11.05, "lower_mark_eV": -11.2, "upper_mark_eV": -10.9}, "H 1s": {"electrons_per_atom": 0.4, "centre_eV": -6.39, "lower_mark_eV": -8.4, "upper_mark_eV": -3.1}, "B 2p": {"electrons_per_atom": 1.1, "centre_eV": -5.03, "lower_mark_eV": -7.4, "upper_mark_eV": -2.4}, "O 2p": {"electrons_per_atom": 4.9, "centre_eV": -3.05, "lower_mark_eV": -7.2, "upper_mark_eV": -0.5}}, "shares_within_0.3_eV_of_the_valence_band_top_percent": {"O 2p": 97, "B 2p": 1, "the rest": 2}, "shares_within_0.3_eV_of_the_conduction_band_bottom_percent": {"O 2p": 3, "H 1s": 2, "B 2p": 2, "the rest": 93}, "shares_of_the_highest_filled_state_percent": {"O 2p": 97, "B 2p": 1, "the rest": 2}, "shares_of_the_lowest_empty_state_percent": {"H 1s": 2, "O 2p": 1, "B 2p": 1, "the rest": 96}}, "structure": {"cell": {"a": 18.021, "b": 6.852, "c": 13.239, "beta": 95.19}, "sites": [["K", "8f", 0.0611, 0.1333, 0.4326], ["K", "8f", 0.2162, 0.3907, 0.347], ["H", "8f", 0.0625, 0.3428, 0.2239], ["H", "8f", 0.1684, 0.0912, 0.8451], ["B", "8f", 0.036, 0.34, 0.83], ["B", "8f", 0.0828, 0.1569, 0.6879], ["B", "8f", 0.109, 0.3909, 0.9977], ["B", "8f", 0.1303, 0.1645, 0.1453], ["B", "8f", 0.2259, 0.4038, 0.0993], ["O", "4e", 0, 0.5392, 0.25], ["O", "8f", 0.019, 0.2063, 0.6299], ["O", "8f", 0.0731, 0.4598, 0.9104], ["O", "8f", 0.0887, 0.2327, 0.0495], ["O", "8f", 0.0939, 0.2267, 0.233], ["O", "8f", 0.0957, 0.2191, 0.7866], ["O", "8f", 0.136, 0.0474, 0.6455], ["O", "8f", 0.1739, 0.4949, 0.0317], ["O", "8f", 0.2049, 0.0123, 0.8883], ["O", "8f", 0.2089, 0.2414, 0.1503]], "relaxed_in": "r²SCAN", "starting_structure": "a measured one from the Crystallography Open Database"}, "ground_state": {"method": "r²SCAN", "program": "our DFT code", "energy_above_hull_meV_per_atom": 0, "magnetic_order": "none"}, "notes_on_the_results": {"notes": ["The highest energy at which K 3p holds most of the states is −10.80 eV, and the next band begins 1.80 eV above that.", "The rest of the states lies in shells that aren't named, such as most elements' outer s, or in no orbital, as between the atoms. At the conduction-band bottom it is so large that the named shells are a poor description. Most metals' empty p shells aren't projected on, so their neighbours' counts and shares take in part of that weight."]}, "run_times": {"this_property": ["Our DFT code, r²SCAN single point with density of states (74 atoms, 48 k-points, 405-point k-mesh for the density of states): 5.8 min on 16 vCPUs (AMD EPYC)."]}}